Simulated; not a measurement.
{"material": "amorphous Zr₀.₉Hf₀.₁O₂ on GaN", "family": "amorphous insulators on GaN and silicon carbide", "design": {"channel": "GaN", "host": "Zr", "guest": "Hf", "share": 0.1, "nitrogen": 0}, "what": "one periodic stack of amorphous Zr₀.₉Hf₀.₁O₂ and GaN(0001), with two interfaces", "formula": "Ga120Hf4Zr31H18N120O79", "method": "Quenched from the melt with the learned potential PET-MAD, and partly relaxed in r²SCAN with the channel's inner planes held. The barriers use this stack's line-up, HSE06 edges for the channel, and dielectric-dependent PBE0 edges for the vibrating glass. The channel is two mirrored halves, whose backs are capped with hydrogen and face each other across a gap.", "check_against_measurements": {"summary": "Barriers for holes were compared with 18 photoemission values from three groups, mostly of simple oxides on GaN. A change of insulator within one group's values was 0.63 eV off, against 1.03 eV for predicting no change, but among the metal oxides alone it was hardly better than predicting no change. Barriers for electrons failed the same check (1.6 eV off, no better than no change), and oxynitrides, the interface's own dipole and the other properties are unchecked.", "properties": {"barrier for holes": {"bar": "missed, with an error in a change of 0.63 eV, where 0.5 was allowed and predicting no change gives 1.03", "least_change_taken_as_resolved": "0.65 eV"}}, "failed": {"barrier for electrons": "an error in a change of 1.63 eV, against a bar of 0.50 and 1.60 for predicting no change"}}, "caveats": ["The hybrid's gaps of these glasses can miss those of real films by about 2 eV either way. Silica's is 9.9 eV against a measured 8.9 (Afanas'ev and Stesmans, 2000), and MgO's barriers on GaN are 2.3 eV for holes and 0.1 for electrons, against a measured 1.2 and 2.8 (Supardan and colleagues, 2019)."], "caution": "Some of these results are doubtful; see the notes after them.", "against_photoemission": "This very pair wasn't compared. In the check's ZrO₂ on GaN, the insulator's conduction edge over the channel's valence edge is 0.32 eV below one group's measured value, and the barrier for holes is 0.75 eV above one group's measured value. This design may miss by another amount.", "quench_ps": 13.8, "barriers_ev": {"electrons": 1.256, "holes": 1.168}, "r2scan_gap_at_one_k_point_ev": 2.411, "largest_force_left_ev_angstrom": 0.278, "structure_from_learned_potential": {"lattice_angstrom": [[9.567, 5.524, 0.0], [-9.567, 5.524, 0.0], [0.0, 0.0, 44.483]], "sites_fractional": [["Ga", 0.0043, 0.5034, 0.6295], ["Ga", 0.1689, 0.8349, 0.6303], ["Ga", 0.0037, 0.0004, 0.6328], ["Ga", 0.1666, 0.3332, 0.6318], ["Ga", 0.3364, 0.6665, 0.6289], ["Ga", 0.3373, 0.166, 0.6322], ["Ga", 0.4971, 0.5004, 0.6321], ["Ga", 0.6718, 0.832, 0.6284], ["Ga", 0.5038, 0.004, 0.6302], ["Ga", 0.6707, 0.3368, 0.6281], ["Ga", 0.8347, 0.6673, 0.6291], ["Ga", 0.8352, 0.1666, 0.6319], ["N", 0.17, 0.6696, 0.6156], ["N", 0.3359, 0.0004, 0.6162], ["N", 0.1701, 0.166, 0.6177], ["N", 0.3306, 0.4974, 0.6157], ["N", 0.5042, 0.8357, 0.6163], ["N", 0.5001, 0.3346, 0.617], ["N", 0.6657, 0.6626, 0.6157], ["N", 0.8396, 0.0019, 0.6164], ["N", 0.6716, 0.1694, 0.6157], ["N", 0.838, 0.5031, 0.6152], ["N", 0.0023, 0.8355, 0.6165], ["N", 0.9996, 0.334, 0.6168], ["Ga", 0.167, 0.6672, 0.5721], ["Ga", 0.3338, 0.0004, 0.5725], ["Ga", 0.1671, 0.1663, 0.5734], ["Ga", 0.3327, 0.499, 0.5724], ["Ga", 0.5005, 0.8339, 0.5723], ["Ga", 0.4991, 0.3334, 0.5728], ["Ga", 0.6659, 0.6653, 0.5721], ["Ga", 0.8351, 0.0009, 0.5726], ["Ga", 0.6679, 0.1668, 0.5722], ["Ga", 0.8343, 0.5006, 0.5718], ["Ga", 0.0005, 0.8344, 0.5726], ["Ga", 0.9999, 0.3331, 0.5728], ["N", 0.0, 0.5, 0.558], ["N", 0.1667, 0.8333, 0.558], ["N", 0.0, 0.0, 0.558], ["N", 0.1667, 0.3333, 0.558], ["N", 0.3333, 0.6667, 0.558], ["N", 0.3333, 0.1667, 0.558], ["N", 0.5, 0.5, 0.558], ["N", 0.6667, 0.8333, 0.558], ["N", 0.5, 0.0, 0.558], ["N", 0.6667, 0.3333, 0.558], ["N", 0.8333, 0.6667, 0.558], ["N", 0.8333, 0.1667, 0.558], ["Ga", 0.0, 0.5, 0.514], ["Ga", 0.1667, 0.8333, 0.514], ["Ga", 0.0, 0.0, 0.514], ["Ga", 0.1667, 0.3333, 0.514], ["Ga", 0.3333, 0.6667, 0.514], ["Ga", 0.3333, 0.1667, 0.514], ["Ga", 0.5, 0.5, 0.514], ["Ga", 0.6667, 0.8333, 0.514], ["Ga", 0.5, 0.0, 0.514], ["Ga", 0.6667, 0.3333, 0.514], ["Ga", 0.8333, 0.6667, 0.514], ["Ga", 0.8333, 0.1667, 0.514], ["N", 0.1667, 0.6667, 0.4996], ["N", 0.3333, 1.0, 0.4996], ["N", 0.1667, 0.1667, 0.4996], ["N", 0.3333, 0.5, 0.4996], ["N", 0.5, 0.8333, 0.4996], ["N", 0.5, 0.3333, 0.4996], ["N", 0.6667, 0.6667, 0.4996], ["N", 0.8333, 1.0, 0.4996], ["N", 0.6667, 0.1667, 0.4996], ["N", 0.8333, 0.5, 0.4996], ["N", 0.0, 0.8333, 0.4996], ["N", 1.0, 0.3333, 0.4996], ["Ga", 0.1667, 0.6667, 0.4556], ["Ga", 0.3333, 1.0, 0.4556], ["Ga", 0.1667, 0.1667, 0.4556], ["Ga", 0.3333, 0.5, 0.4556], ["Ga", 0.5, 0.8333, 0.4556], ["Ga", 0.5, 0.3333, 0.4556], ["Ga", 0.6667, 0.6667, 0.4556], ["Ga", 0.8333, 1.0, 0.4556], ["Ga", 0.6667, 0.1667, 0.4556], ["Ga", 0.8333, 0.5, 0.4556], ["Ga", 0.0, 0.8333, 0.4556], ["Ga", 1.0, 0.3333, 0.4556], ["N", 0.0, 0.5, 0.4412], ["N", 0.1667, 0.8333, 0.4412], ["N", 0.0, 0.0, 0.4412], ["N", 0.1667, 0.3333, 0.4412], ["N", 0.3333, 0.6667, 0.4412], ["N", 0.3333, 0.1667, 0.4412], ["N", 0.5, 0.5, 0.4412], ["N", 0.6667, 0.8333, 0.4412], ["N", 0.5, 0.0, 0.4412], ["N", 0.6667, 0.3333, 0.4412], ["N", 0.8333, 0.6667, 0.4412], ["N", 0.8333, 0.1667, 0.4412], ["Ga", 0.0, 0.5, 0.3972], ["Ga", 0.1667, 0.8333, 0.3972], ["Ga", 0.0, 0.0, 0.3972], ["Ga", 0.1667, 0.3333, 0.3972], ["Ga", 0.3333, 0.6667, 0.3972], ["Ga", 0.3333, 0.1667, 0.3972], ["Ga", 0.5, 0.5, 0.3972], ["Ga", 0.6667, 0.8333, 0.3972], ["Ga", 0.5, 0.0, 0.3972], ["Ga", 0.6667, 0.3333, 0.3972], ["Ga", 0.8333, 0.6667, 0.3972], ["Ga", 0.8333, 0.1667, 0.3972], ["N", 0.1667, 0.6667, 0.3828], ["N", 0.3333, 1.0, 0.3828], ["N", 0.1667, 0.1667, 0.3828], ["N", 0.3333, 0.5, 0.3828], ["N", 0.5, 0.8333, 0.3828], ["N", 0.5, 0.3333, 0.3828], ["N", 0.6667, 0.6667, 0.3828], ["N", 0.8333, 1.0, 0.3828], ["N", 0.6667, 0.1667, 0.3828], ["N", 0.8333, 0.5, 0.3828], ["N", 0.0, 0.8333, 0.3828], ["N", 1.0, 0.3333, 0.3828], ["H", 0.3333, 1.0, 0.3599], ["H", 0.1667, 0.1667, 0.3599], ["H", 0.3333, 0.5, 0.3599], ["H", 0.5, 0.8333, 0.3599], ["H", 0.6667, 0.6667, 0.3599], ["H", 0.6667, 0.1667, 0.3599], ["H", 0.8333, 0.5, 0.3599], ["H", 0.0, 0.8333, 0.3599], ["H", 1.0, 0.3333, 0.3599], ["Ga", 0.0027, 0.4996, 0.9999], ["Ga", 0.1643, 0.8337, 0.9997], ["Ga", 0.9971, 0.9979, 0.9998], ["Ga", 0.1683, 0.3358, 0.9982], ["Ga", 0.3431, 0.6705, 0.0009], ["Ga", 0.3324, 0.162, 0.9995], ["Ga", 0.4993, 0.4972, 0.9989], ["Ga", 0.6691, 0.8351, 0.0041], ["Ga", 0.4967, 0.9963, 0.9998], ["Ga", 0.6626, 0.3304, 0.9999], ["Ga", 0.8348, 0.6619, 0.0008], ["Ga", 0.8314, 0.1692, 0.0015], ["N", 0.17, 0.6678, 0.013], ["N", 0.3302, 0.9975, 0.015], ["N", 0.1654, 0.1662, 0.0123], ["N", 0.3354, 0.4991, 0.0145], ["N", 0.5026, 0.8355, 0.0162], ["N", 0.4974, 0.3314, 0.0142], ["N", 0.6672, 0.663, 0.0141], ["N", 0.8364, 0.004, 0.0156], ["N", 0.662, 0.1649, 0.0143], ["N", 0.8336, 0.4944, 0.0146], ["N", 0.9977, 0.8328, 0.0147], ["N", 0.0017, 0.3339, 0.0143], ["Ga", 0.1672, 0.6671, 0.0578], ["Ga", 0.333, 0.9998, 0.0583], ["Ga", 0.1667, 0.1669, 0.0574], ["Ga", 0.3338, 0.4995, 0.0581], ["Ga", 0.4997, 0.8339, 0.0593], ["Ga", 0.4996, 0.3332, 0.058], ["Ga", 0.6665, 0.6651, 0.0584], ["Ga", 0.8346, 0.0011, 0.059], ["Ga", 0.6656, 0.1663, 0.0583], ["Ga", 0.8334, 0.4988, 0.0584], ["Ga", 0.0, 0.8336, 0.0584], ["Ga", 0.0009, 0.3337, 0.0582], ["N", 0.0, 0.5, 0.0728], ["N", 0.1667, 0.8333, 0.0728], ["N", 0.0, 0.0, 0.0728], ["N", 0.1667, 0.3333, 0.0728], ["N", 0.3333, 0.6667, 0.0728], ["N", 0.3333, 0.1667, 0.0728], ["N", 0.5, 0.5, 0.0728], ["N", 0.6667, 0.8333, 0.0728], ["N", 0.5, 0.0, 0.0728], ["N", 0.6667, 0.3333, 0.0728], ["N", 0.8333, 0.6667, 0.0728], ["N", 0.8333, 0.1667, 0.0728], ["Ga", 0.0, 0.5, 0.1168], ["Ga", 0.1667, 0.8333, 0.1168], ["Ga", 0.0, 0.0, 0.1168], ["Ga", 0.1667, 0.3333, 0.1168], ["Ga", 0.3333, 0.6667, 0.1168], ["Ga", 0.3333, 0.1667, 0.1168], ["Ga", 0.5, 0.5, 0.1168], ["Ga", 0.6667, 0.8333, 0.1168], ["Ga", 0.5, 0.0, 0.1168], ["Ga", 0.6667, 0.3333, 0.1168], ["Ga", 0.8333, 0.6667, 0.1168], ["Ga", 0.8333, 0.1667, 0.1168], ["N", 0.1667, 0.6667, 0.1312], ["N", 0.3333, 1.0, 0.1312], ["N", 0.1667, 0.1667, 0.1312], ["N", 0.3333, 0.5, 0.1312], ["N", 0.5, 0.8333, 0.1312], ["N", 0.5, 0.3333, 0.1312], ["N", 0.6667, 0.6667, 0.1312], ["N", 0.8333, 1.0, 0.1312], ["N", 0.6667, 0.1667, 0.1312], ["N", 0.8333, 0.5, 0.1312], ["N", 0.0, 0.8333, 0.1312], ["N", 1.0, 0.3333, 0.1312], ["Ga", 0.1667, 0.6667, 0.1752], ["Ga", 0.3333, 1.0, 0.1752], ["Ga", 0.1667, 0.1667, 0.1752], ["Ga", 0.3333, 0.5, 0.1752], ["Ga", 0.5, 0.8333, 0.1752], ["Ga", 0.5, 0.3333, 0.1752], ["Ga", 0.6667, 0.6667, 0.1752], ["Ga", 0.8333, 1.0, 0.1752], ["Ga", 0.6667, 0.1667, 0.1752], ["Ga", 0.8333, 0.5, 0.1752], ["Ga", 0.0, 0.8333, 0.1752], ["Ga", 1.0, 0.3333, 0.1752], ["N", 0.0, 0.5, 0.1895], ["N", 0.1667, 0.8333, 0.1895], ["N", 0.0, 0.0, 0.1895], ["N", 0.1667, 0.3333, 0.1895], ["N", 0.3333, 0.6667, 0.1895], ["N", 0.3333, 0.1667, 0.1895], ["N", 0.5, 0.5, 0.1895], ["N", 0.6667, 0.8333, 0.1895], ["N", 0.5, 0.0, 0.1895], ["N", 0.6667, 0.3333, 0.1895], ["N", 0.8333, 0.6667, 0.1895], ["N", 0.8333, 0.1667, 0.1895], ["Ga", 0.0, 0.5, 0.2335], ["Ga", 0.1667, 0.8333, 0.2335], ["Ga", 0.0, 0.0, 0.2335], ["Ga", 0.1667, 0.3333, 0.2335], ["Ga", 0.3333, 0.6667, 0.2335], ["Ga", 0.3333, 0.1667, 0.2335], ["Ga", 0.5, 0.5, 0.2335], ["Ga", 0.6667, 0.8333, 0.2335], ["Ga", 0.5, 0.0, 0.2335], ["Ga", 0.6667, 0.3333, 0.2335], ["Ga", 0.8333, 0.6667, 0.2335], ["Ga", 0.8333, 0.1667, 0.2335], ["N", 0.1667, 0.6667, 0.2479], ["N", 0.3333, 1.0, 0.2479], ["N", 0.1667, 0.1667, 0.2479], ["N", 0.3333, 0.5, 0.2479], ["N", 0.5, 0.8333, 0.2479], ["N", 0.5, 0.3333, 0.2479], ["N", 0.6667, 0.6667, 0.2479], ["N", 0.8333, 1.0, 0.2479], ["N", 0.6667, 0.1667, 0.2479], ["N", 0.8333, 0.5, 0.2479], ["N", 0.0, 0.8333, 0.2479], ["N", 1.0, 0.3333, 0.2479], ["H", 0.3333, 1.0, 0.2709], ["H", 0.1667, 0.1667, 0.2709], ["H", 0.3333, 0.5, 0.2709], ["H", 0.5, 0.8333, 0.2709], ["H", 0.6667, 0.6667, 0.2709], ["H", 0.6667, 0.1667, 0.2709], ["H", 0.8333, 0.5, 0.2709], ["H", 0.0, 0.8333, 0.2709], ["H", 1.0, 0.3333, 0.2709], ["O", 0.4738, 0.1403, 0.9072], ["Zr", 0.6235, 0.2382, 0.8765], ["Zr", 0.8454, 0.5096, 0.6973], ["O", 0.115, 0.4696, 0.8935], ["Zr", 0.0988, 0.4475, 0.7594], ["O", 0.6406, 0.4212, 0.9005], ["O", 0.3482, 0.1587, 0.958], ["O", 0.4689, 0.8184, 0.7179], ["O", 0.6108, 0.0876, 0.7254], ["O", 0.9323, 0.6519, 0.8509], ["O", 0.6877, 0.0883, 0.8685], ["O", 0.9041, 0.3919, 0.7808], ["O", 0.6804, 0.6983, 0.7805], ["O", 0.806, 0.6267, 0.7268], ["O", 0.0097, 0.9892, 0.6761], ["O", 0.0139, 0.4763, 0.8433], ["Zr", 0.5646, 0.6931, 0.9331], ["O", 0.7605, 0.2792, 0.834], ["Zr", 0.2048, 0.5346, 0.9359], ["O", 0.1952, 0.818, 0.8413], ["Zr", 0.6523, 0.0721, 0.8179], ["O", 0.0182, 0.8676, 0.7292], ["O", 0.6868, 0.7265, 0.8602], ["Zr", 0.9738, 0.8202, 0.9308], ["Zr", 0.8304, 0.8045, 0.7024], ["O", 0.0193, 0.588, 0.7287], ["O", 0.3756, 0.6705, 0.9599], ["Zr", 0.7773, 0.8985, 0.788], ["Zr", 0.296, 0.4803, 0.869], ["O", 0.2426, 0.7577, 0.9086], ["O", 0.9022, 0.1173, 0.8371], ["Hf", 0.091, 0.1695, 0.8143], ["O", 0.3895, 0.5763, 0.9074], ["O", 0.4474, 0.966, 0.8298], ["Zr", 0.3175, 0.7618, 0.8125], ["O", 0.4089, 0.4674, 0.8359], ["Zr", 0.0616, 0.746, 0.7599], ["O", 0.2574, 0.9059, 0.7845], ["Zr", 0.8212, 0.0226, 0.9368], ["O", 0.8204, 0.9773, 0.7202], ["Zr", 0.3452, 0.2714, 0.7497], ["O", 0.6815, 0.46, 0.841], ["O", 0.1644, 0.9807, 0.9096], ["O", 0.1764, 0.3704, 0.9576], ["Zr", 0.4901, 0.3622, 0.8207], ["O", 0.1483, 0.8518, 0.9586], ["Zr", 0.8684, 0.4948, 0.8189], ["O", 0.241, 0.8384, 0.7269], ["Zr", 0.7645, 0.6182, 0.8765], ["O", 0.686, 0.3556, 0.6695], ["O", 0.7728, 0.0743, 0.779], ["Zr", 0.1111, 0.6593, 0.8723], ["O", 0.1661, 0.6344, 0.782], ["O", 0.1324, 0.2902, 0.8557], ["O", 0.7347, 0.3487, 0.7252], ["O", 0.5801, 0.1363, 0.7808], ["Hf", 0.7661, 0.2315, 0.7555], ["O", 0.2945, 0.1879, 0.7973], ["O", 0.4566, 0.9643, 0.9601], ["O", 0.8695, 0.6484, 0.9607], ["Zr", 0.4336, 0.9442, 0.7507], ["Zr", 0.762, 0.9303, 0.8684], ["O", 0.1548, 0.0654, 0.8464], ["Zr", 0.8352, 0.4691, 0.9348], ["O", 0.6773, 0.8473, 0.9631], ["O", 0.8181, 0.1647, 0.9602], ["O", 0.2244, 0.5419, 0.7223], ["O", 0.9415, 0.1434, 0.8991], ["Zr", 0.1948, 0.9935, 0.7033], ["O", 0.4703, 0.8366, 0.7814], ["Zr", 0.6468, 0.9599, 0.6951], ["O", 0.8376, 0.667, 0.6709], ["Zr", 0.0015, 0.1701, 0.7007], ["O", 0.1718, 0.1643, 0.7238], ["O", 0.4036, 0.479, 0.7445], ["O", 0.3504, 0.1428, 0.6737], ["O", 0.2908, 0.6425, 0.8491], ["O", 0.8295, 0.1363, 0.6733], ["Hf", 0.1863, 0.6762, 0.6967], ["O", 0.6719, 0.8965, 0.8249], ["O", 0.8223, 0.3404, 0.8972], ["O", 0.6276, 0.6973, 0.7195], ["Zr", 0.6251, 0.5533, 0.7499], ["O", 0.9226, 0.911, 0.8917], ["Zr", 0.4607, 0.3152, 0.9304], ["O", 0.687, 0.831, 0.6698], ["O", 0.9631, 0.9764, 0.957], ["O", 0.0117, 0.4993, 0.9566], ["O", 0.3296, 0.6673, 0.6703], ["O", 0.5466, 0.385, 0.7784], ["Zr", 0.3239, 0.9507, 0.9303], ["O", 0.505, 0.4943, 0.9562], ["O", 0.9548, 0.2778, 0.7327], ["O", 0.4581, 0.194, 0.845], ["Zr", 0.426, 0.6006, 0.7048], ["O", 0.6599, 0.3479, 0.9579], ["O", 0.9087, 0.6434, 0.7873], ["Zr", 0.1193, 0.1137, 0.8879], ["O", 0.3052, 0.2897, 0.9007], ["O", 0.5351, 0.0344, 0.671], ["Hf", 0.2929, 0.0198, 0.8244], ["O", 0.4652, 0.5102, 0.6718], ["O", 0.9479, 0.6438, 0.9056], ["Zr", 0.9318, 0.2839, 0.8663], ["O", 0.7355, 0.6901, 0.919], ["O", 0.0135, 0.5343, 0.6714], ["O", 0.6582, 0.8895, 0.9082], ["O", 0.1286, 0.3034, 0.6718], ["O", 0.979, 0.9837, 0.7943], ["O", 0.1727, 0.8365, 0.6723], ["Zr", 0.5423, 0.2124, 0.6996], ["O", 0.5082, 0.3557, 0.7196], ["O", 0.3713, 0.0981, 0.7325], ["O", 0.1436, 0.3222, 0.7837]]}, "structure_after_r2scan": {"lattice_angstrom": [[9.567, 5.524, 0.0], [-9.567, 5.524, 0.0], [0.0, 0.0, 44.483]], "sites_fractional": [["Ga", 0.0026, 0.5019, 0.6301], ["Ga", 0.1687, 0.8335, 0.6304], ["Ga", 0.0034, 0.9989, 0.6325], ["Ga", 0.1662, 0.3323, 0.6319], ["Ga", 0.3344, 0.6642, 0.6291], ["Ga", 0.3369, 0.1651, 0.6326], ["Ga", 0.4963, 0.499, 0.6323], ["Ga", 0.6708, 0.83, 0.6281], ["Ga", 0.5033, 0.0035, 0.6299], ["Ga", 0.6695, 0.3356, 0.6283], ["Ga", 0.8338, 0.6658, 0.6298], ["Ga", 0.8346, 0.1655, 0.6317], ["N", 0.1685, 0.6678, 0.6158], ["N", 0.3353, 0.9996, 0.6163], ["N", 0.1698, 0.1651, 0.6178], ["N", 0.3305, 0.4965, 0.6158], ["N", 0.5029, 0.8342, 0.6165], ["N", 0.4992, 0.3333, 0.6171], ["N", 0.6653, 0.6609, 0.6157], ["N", 0.8389, 0.0005, 0.6163], ["N", 0.6711, 0.1688, 0.6156], ["N", 0.837, 0.502, 0.6155], ["N", 0.0016, 0.8336, 0.6167], ["N", 0.9993, 0.3335, 0.6169], ["Ga", 0.1667, 0.667, 0.5722], ["Ga", 0.3336, 0.0004, 0.5726], ["Ga", 0.1673, 0.1664, 0.5734], ["Ga", 0.3327, 0.4988, 0.5724], ["Ga", 0.5001, 0.8337, 0.5724], ["Ga", 0.4989, 0.3333, 0.573], ["Ga", 0.666, 0.6649, 0.5722], ["Ga", 0.8351, 0.0009, 0.5726], ["Ga", 0.6679, 0.1669, 0.5722], ["Ga", 0.8342, 0.5006, 0.572], ["Ga", 0.0003, 0.834, 0.5727], ["Ga", 0.9999, 0.3332, 0.5729], ["N", 0.0, 0.5, 0.558], ["N", 0.1667, 0.8333, 0.558], ["N", 0.0, 0.0, 0.558], ["N", 0.1667, 0.3333, 0.558], ["N", 0.3333, 0.6667, 0.558], ["N", 0.3333, 0.1667, 0.558], ["N", 0.5, 0.5, 0.558], ["N", 0.6667, 0.8333, 0.558], ["N", 0.5, 0.0, 0.558], ["N", 0.6667, 0.3333, 0.558], ["N", 0.8333, 0.6667, 0.558], ["N", 0.8333, 0.1667, 0.558], ["Ga", 0.0, 0.5, 0.514], ["Ga", 0.1667, 0.8333, 0.514], ["Ga", 0.0, 0.0, 0.514], ["Ga", 0.1667, 0.3333, 0.514], ["Ga", 0.3333, 0.6667, 0.514], ["Ga", 0.3333, 0.1667, 0.514], ["Ga", 0.5, 0.5, 0.514], ["Ga", 0.6667, 0.8333, 0.514], ["Ga", 0.5, 0.0, 0.514], ["Ga", 0.6667, 0.3333, 0.514], ["Ga", 0.8333, 0.6667, 0.514], ["Ga", 0.8333, 0.1667, 0.514], ["N", 0.1667, 0.6667, 0.4996], ["N", 0.3333, 1.0, 0.4996], ["N", 0.1667, 0.1667, 0.4996], ["N", 0.3333, 0.5, 0.4996], ["N", 0.5, 0.8333, 0.4996], ["N", 0.5, 0.3333, 0.4996], ["N", 0.6667, 0.6667, 0.4996], ["N", 0.8333, 1.0, 0.4996], ["N", 0.6667, 0.1667, 0.4996], ["N", 0.8333, 0.5, 0.4996], ["N", 0.0, 0.8333, 0.4996], ["N", 1.0, 0.3333, 0.4996], ["Ga", 0.1667, 0.6667, 0.4556], ["Ga", 0.3333, 1.0, 0.4556], ["Ga", 0.1667, 0.1667, 0.4556], ["Ga", 0.3333, 0.5, 0.4556], ["Ga", 0.5, 0.8333, 0.4556], ["Ga", 0.5, 0.3333, 0.4556], ["Ga", 0.6667, 0.6667, 0.4556], ["Ga", 0.8333, 1.0, 0.4556], ["Ga", 0.6667, 0.1667, 0.4556], ["Ga", 0.8333, 0.5, 0.4556], ["Ga", 0.0, 0.8333, 0.4556], ["Ga", 1.0, 0.3333, 0.4556], ["N", 0.0, 0.5, 0.4412], ["N", 0.1667, 0.8333, 0.4412], ["N", 0.0, 0.0, 0.4412], ["N", 0.1667, 0.3333, 0.4412], ["N", 0.3333, 0.6667, 0.4412], ["N", 0.3333, 0.1667, 0.4412], ["N", 0.5, 0.5, 0.4412], ["N", 0.6667, 0.8333, 0.4412], ["N", 0.5, 0.0, 0.4412], ["N", 0.6667, 0.3333, 0.4412], ["N", 0.8333, 0.6667, 0.4412], ["N", 0.8333, 0.1667, 0.4412], ["Ga", 0.0, 0.5, 0.3972], ["Ga", 0.1667, 0.8333, 0.3972], ["Ga", 0.0, 0.0, 0.3972], ["Ga", 0.1667, 0.3333, 0.3972], ["Ga", 0.3333, 0.6667, 0.3972], ["Ga", 0.3333, 0.1667, 0.3972], ["Ga", 0.5, 0.5, 0.3972], ["Ga", 0.6667, 0.8333, 0.3972], ["Ga", 0.5, 0.0, 0.3972], ["Ga", 0.6667, 0.3333, 0.3972], ["Ga", 0.8333, 0.6667, 0.3972], ["Ga", 0.8333, 0.1667, 0.3972], ["N", 0.1667, 0.6667, 0.3828], ["N", 0.3333, 1.0, 0.3828], ["N", 0.1667, 0.1667, 0.3828], ["N", 0.3333, 0.5, 0.3828], ["N", 0.5, 0.8333, 0.3828], ["N", 0.5, 0.3333, 0.3828], ["N", 0.6667, 0.6667, 0.3828], ["N", 0.8333, 1.0, 0.3828], ["N", 0.6667, 0.1667, 0.3828], ["N", 0.8333, 0.5, 0.3828], ["N", 0.0, 0.8333, 0.3828], ["N", 1.0, 0.3333, 0.3828], ["H", 0.3333, 1.0, 0.3599], ["H", 0.1667, 0.1667, 0.3599], ["H", 0.3333, 0.5, 0.3599], ["H", 0.5, 0.8333, 0.3599], ["H", 0.6667, 0.6667, 0.3599], ["H", 0.6667, 0.1667, 0.3599], ["H", 0.8333, 0.5, 0.3599], ["H", 0.0, 0.8333, 0.3599], ["H", 1.0, 0.3333, 0.3599], ["Ga", 0.9993, 0.5003, 0.9995], ["Ga", 0.1658, 0.8361, 0.0006], ["Ga", 0.9981, 0.0001, 0.001], ["Ga", 0.1668, 0.3382, 0.9986], ["Ga", 0.3406, 0.671, 0.001], ["Ga", 0.3328, 0.1644, 0.9995], ["Ga", 0.4988, 0.4992, 0.9987], ["Ga", 0.669, 0.8348, 0.0038], ["Ga", 0.497, 0.9982, 0.9997], ["Ga", 0.6624, 0.3326, 0.9998], ["Ga", 0.8328, 0.6652, 0.9998], ["Ga", 0.8314, 0.1699, 0.0017], ["N", 0.168, 0.6679, 0.0131], ["N", 0.3316, 0.0001, 0.0152], ["N", 0.1665, 0.1694, 0.0128], ["N", 0.3352, 0.5008, 0.0145], ["N", 0.5025, 0.8365, 0.0157], ["N", 0.4974, 0.3336, 0.0141], ["N", 0.6661, 0.6633, 0.0144], ["N", 0.8352, 0.0041, 0.0159], ["N", 0.6621, 0.1669, 0.0142], ["N", 0.8327, 0.4983, 0.014], ["N", 0.9975, 0.833, 0.0148], ["N", 0.0002, 0.3361, 0.0145], ["Ga", 0.1668, 0.6668, 0.0579], ["Ga", 0.3333, 0.0003, 0.0584], ["Ga", 0.1671, 0.1676, 0.0576], ["Ga", 0.3339, 0.4998, 0.0581], ["Ga", 0.4999, 0.8341, 0.059], ["Ga", 0.4996, 0.3336, 0.058], ["Ga", 0.6664, 0.665, 0.0584], ["Ga", 0.8341, 0.001, 0.0592], ["Ga", 0.6654, 0.1666, 0.0582], ["Ga", 0.8333, 0.4996, 0.0581], ["Ga", 0.9995, 0.8331, 0.0585], ["Ga", 0.0006, 0.3341, 0.0582], ["N", 0.0, 0.5, 0.0728], ["N", 0.1667, 0.8333, 0.0728], ["N", 0.0, 0.0, 0.0728], ["N", 0.1667, 0.3333, 0.0728], ["N", 0.3333, 0.6667, 0.0728], ["N", 0.3333, 0.1667, 0.0728], ["N", 0.5, 0.5, 0.0728], ["N", 0.6667, 0.8333, 0.0728], ["N", 0.5, 0.0, 0.0728], ["N", 0.6667, 0.3333, 0.0728], ["N", 0.8333, 0.6667, 0.0728], ["N", 0.8333, 0.1667, 0.0728], ["Ga", 0.0, 0.5, 0.1168], ["Ga", 0.1667, 0.8333, 0.1168], ["Ga", 0.0, 0.0, 0.1168], ["Ga", 0.1667, 0.3333, 0.1168], ["Ga", 0.3333, 0.6667, 0.1168], ["Ga", 0.3333, 0.1667, 0.1168], ["Ga", 0.5, 0.5, 0.1168], ["Ga", 0.6667, 0.8333, 0.1168], ["Ga", 0.5, 0.0, 0.1168], ["Ga", 0.6667, 0.3333, 0.1168], ["Ga", 0.8333, 0.6667, 0.1168], ["Ga", 0.8333, 0.1667, 0.1168], ["N", 0.1667, 0.6667, 0.1312], ["N", 0.3333, 1.0, 0.1312], ["N", 0.1667, 0.1667, 0.1312], ["N", 0.3333, 0.5, 0.1312], ["N", 0.5, 0.8333, 0.1312], ["N", 0.5, 0.3333, 0.1312], ["N", 0.6667, 0.6667, 0.1312], ["N", 0.8333, 1.0, 0.1312], ["N", 0.6667, 0.1667, 0.1312], ["N", 0.8333, 0.5, 0.1312], ["N", 0.0, 0.8333, 0.1312], ["N", 1.0, 0.3333, 0.1312], ["Ga", 0.1667, 0.6667, 0.1752], ["Ga", 0.3333, 1.0, 0.1752], ["Ga", 0.1667, 0.1667, 0.1752], ["Ga", 0.3333, 0.5, 0.1752], ["Ga", 0.5, 0.8333, 0.1752], ["Ga", 0.5, 0.3333, 0.1752], ["Ga", 0.6667, 0.6667, 0.1752], ["Ga", 0.8333, 1.0, 0.1752], ["Ga", 0.6667, 0.1667, 0.1752], ["Ga", 0.8333, 0.5, 0.1752], ["Ga", 0.0, 0.8333, 0.1752], ["Ga", 1.0, 0.3333, 0.1752], ["N", 0.0, 0.5, 0.1895], ["N", 0.1667, 0.8333, 0.1895], ["N", 0.0, 0.0, 0.1895], ["N", 0.1667, 0.3333, 0.1895], ["N", 0.3333, 0.6667, 0.1895], ["N", 0.3333, 0.1667, 0.1895], ["N", 0.5, 0.5, 0.1895], ["N", 0.6667, 0.8333, 0.1895], ["N", 0.5, 0.0, 0.1895], ["N", 0.6667, 0.3333, 0.1895], ["N", 0.8333, 0.6667, 0.1895], ["N", 0.8333, 0.1667, 0.1895], ["Ga", 0.0, 0.5, 0.2335], ["Ga", 0.1667, 0.8333, 0.2335], ["Ga", 0.0, 0.0, 0.2335], ["Ga", 0.1667, 0.3333, 0.2335], ["Ga", 0.3333, 0.6667, 0.2335], ["Ga", 0.3333, 0.1667, 0.2335], ["Ga", 0.5, 0.5, 0.2335], ["Ga", 0.6667, 0.8333, 0.2335], ["Ga", 0.5, 0.0, 0.2335], ["Ga", 0.6667, 0.3333, 0.2335], ["Ga", 0.8333, 0.6667, 0.2335], ["Ga", 0.8333, 0.1667, 0.2335], ["N", 0.1667, 0.6667, 0.2479], ["N", 0.3333, 1.0, 0.2479], ["N", 0.1667, 0.1667, 0.2479], ["N", 0.3333, 0.5, 0.2479], ["N", 0.5, 0.8333, 0.2479], ["N", 0.5, 0.3333, 0.2479], ["N", 0.6667, 0.6667, 0.2479], ["N", 0.8333, 1.0, 0.2479], ["N", 0.6667, 0.1667, 0.2479], ["N", 0.8333, 0.5, 0.2479], ["N", 0.0, 0.8333, 0.2479], ["N", 1.0, 0.3333, 0.2479], ["H", 0.3333, 1.0, 0.2709], ["H", 0.1667, 0.1667, 0.2709], ["H", 0.3333, 0.5, 0.2709], ["H", 0.5, 0.8333, 0.2709], ["H", 0.6667, 0.6667, 0.2709], ["H", 0.6667, 0.1667, 0.2709], ["H", 0.8333, 0.5, 0.2709], ["H", 0.0, 0.8333, 0.2709], ["H", 1.0, 0.3333, 0.2709], ["O", 0.472, 0.1427, 0.9073], ["Zr", 0.621, 0.2447, 0.8763], ["Zr", 0.8382, 0.5009, 0.6984], ["O", 0.1031, 0.4674, 0.8938], ["Zr", 0.0927, 0.4436, 0.7598], ["O", 0.638, 0.4189, 0.9008], ["O", 0.3491, 0.1633, 0.9581], ["O", 0.461, 0.8112, 0.7165], ["O", 0.6078, 0.0732, 0.7257], ["O", 0.9319, 0.6356, 0.849], ["O", 0.6903, 0.0982, 0.8703], ["O", 0.8912, 0.3727, 0.7797], ["O", 0.6709, 0.7018, 0.7828], ["O", 0.8033, 0.6222, 0.7282], ["O", 0.0115, 0.9876, 0.6757], ["O", 0.0104, 0.4635, 0.8417], ["Zr", 0.5467, 0.694, 0.9323], ["O", 0.7515, 0.2739, 0.8336], ["Zr", 0.1912, 0.5373, 0.936], ["O", 0.1875, 0.8191, 0.8433], ["Zr", 0.6385, 0.0647, 0.8184], ["O", 0.0142, 0.8652, 0.7285], ["O", 0.7894, 0.793, 0.8466], ["Zr", 0.991, 0.8335, 0.932], ["Zr", 0.8269, 0.8004, 0.7026], ["O", 0.0135, 0.5819, 0.7292], ["O", 0.3648, 0.674, 0.9598], ["Zr", 0.7793, 0.8776, 0.8033], ["Zr", 0.286, 0.4786, 0.8693], ["O", 0.2255, 0.7537, 0.9096], ["O", 0.8946, 0.0965, 0.8389], ["Hf", 0.0867, 0.1648, 0.8144], ["O", 0.369, 0.5771, 0.9079], ["O", 0.4337, 0.9627, 0.8289], ["Zr", 0.3016, 0.7574, 0.8124], ["O", 0.426, 0.4827, 0.8411], ["Zr", 0.0454, 0.7391, 0.7595], ["O", 0.2418, 0.8987, 0.7854], ["Zr", 0.8236, 0.018, 0.9379], ["O", 0.8192, 0.9775, 0.7177], ["Zr", 0.3535, 0.2673, 0.7487], ["O", 0.677, 0.4587, 0.8399], ["O", 0.1696, 0.9881, 0.9097], ["O", 0.1675, 0.3766, 0.9584], ["Zr", 0.4798, 0.3602, 0.8214], ["O", 0.155, 0.8572, 0.9595], ["Zr", 0.8659, 0.4814, 0.8164], ["O", 0.2319, 0.8308, 0.7279], ["Zr", 0.7653, 0.6259, 0.8704], ["O", 0.6821, 0.3525, 0.6697], ["O", 0.7633, 0.0473, 0.7844], ["Zr", 0.1041, 0.6527, 0.8717], ["O", 0.1392, 0.6234, 0.7845], ["O", 0.1262, 0.2868, 0.8562], ["O", 0.7433, 0.3293, 0.7244], ["O", 0.5771, 0.1226, 0.7797], ["Hf", 0.7682, 0.2017, 0.7552], ["O", 0.2892, 0.1906, 0.7986], ["O", 0.4604, 0.9697, 0.9598], ["O", 0.8507, 0.6591, 0.9583], ["Zr", 0.4269, 0.9334, 0.75], ["Zr", 0.7548, 0.9395, 0.8712], ["O", 0.1489, 0.0637, 0.8482], ["Zr", 0.823, 0.4757, 0.9328], ["O", 0.6838, 0.8356, 0.9628], ["O", 0.8215, 0.162, 0.9608], ["O", 0.2238, 0.5424, 0.724], ["O", 0.9354, 0.1479, 0.8998], ["Zr", 0.194, 0.9899, 0.7029], ["O", 0.4471, 0.8185, 0.7811], ["Zr", 0.6459, 0.9549, 0.6939], ["O", 0.835, 0.664, 0.6715], ["Zr", 0.0041, 0.1649, 0.7], ["O", 0.1763, 0.1624, 0.7235], ["O", 0.4032, 0.4715, 0.7436], ["O", 0.3503, 0.1404, 0.674], ["O", 0.2788, 0.6402, 0.8497], ["O", 0.8288, 0.1344, 0.6728], ["Hf", 0.1816, 0.671, 0.6973], ["O", 0.6312, 0.884, 0.8332], ["O", 0.8235, 0.3504, 0.8966], ["O", 0.6249, 0.6951, 0.7202], ["Zr", 0.625, 0.5589, 0.7518], ["O", 0.9136, 0.9205, 0.9009], ["Zr", 0.4583, 0.3194, 0.9301], ["O", 0.6814, 0.8222, 0.6694], ["O", 0.9712, 0.9817, 0.9591], ["O", 0.9987, 0.5066, 0.9562], ["O", 0.3197, 0.6555, 0.6703], ["O", 0.5416, 0.3863, 0.7796], ["Zr", 0.3284, 0.9547, 0.9298], ["O", 0.5013, 0.4985, 0.9559], ["O", 0.961, 0.2657, 0.7342], ["O", 0.453, 0.1932, 0.8452], ["Zr", 0.4224, 0.5959, 0.7046], ["O", 0.6577, 0.3524, 0.9581], ["O", 0.8876, 0.6306, 0.7864], ["Zr", 0.1149, 0.1189, 0.8888], ["O", 0.2989, 0.2927, 0.9015], ["O", 0.5357, 0.0336, 0.6708], ["Hf", 0.2818, 0.0159, 0.8247], ["O", 0.4653, 0.5059, 0.6722], ["O", 0.928, 0.6541, 0.9039], ["Zr", 0.9226, 0.2812, 0.8666], ["O", 0.6702, 0.6708, 0.9039], ["O", 0.0073, 0.5306, 0.6721], ["O", 0.6478, 0.8985, 0.9104], ["O", 0.1301, 0.3043, 0.672], ["O", 0.9849, 0.9817, 0.7947], ["O", 0.1737, 0.8334, 0.6724], ["Zr", 0.5468, 0.2057, 0.7001], ["O", 0.523, 0.3547, 0.7211], ["O", 0.3726, 0.0925, 0.732], ["O", 0.1366, 0.3263, 0.7866]]}, "definitions": "The barrier for holes is the channel's valence edge less the insulator's, and that for electrons is the insulator's conduction edge less the channel's. By our own rule, the glass's valence edge passes over one filled level for every 20 anions, which in oxides usually puts it 0.2 to 0.7 eV under the highest, and with nitrogen can put it further. Its conduction edge passes over up to as many empty levels that are spread over fewer than ten atoms.", "notes_on_the_results": {"known_limit": "Against 12 measured cases on GaN and SiC, ten of this method's conduction edges were within about 0.8 eV, as often high as low. MgO's was about 3 eV too low, and that of an oxide of Al and Ti 1.5 eV too high. So a change in the barrier for electrons between insulators was no better than predicting none. "}, "run_times": ["r²SCAN and HSE06 on the channel's crystal (4 atoms): 11 s on 16 vCPUs (Intel Xeon).", "melt, quench and vibrations of the glass with PET-MAD, 6 runs (99 atoms): 2,124 to 2,845 s each on 4 vCPUs (AMD EPYC).", "r²SCAN relaxation of the glass in the DFT code, 6 runs (99 atoms): 138 to 307 s each on 16 vCPUs (AMD EPYC).", "levels of the glass in the DFT code, once with HSE06 and twice with dielectric-dependent PBE0, 6 runs (99 atoms): 221 to 571 s each on 16 vCPUs (AMD EPYC, Intel Xeon).", "melt and quench of the insulator on the channel with PET-MAD, 10 runs (282 atoms): 1,167 to 2,170 s each on 16 vCPUs (AMD EPYC, Intel Xeon).", "r²SCAN relaxation of the stack in the DFT code, 10 runs (372 atoms): 311 to 715 s each on 16 vCPUs (AMD EPYC, Intel Xeon)."]}